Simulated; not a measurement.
{"series": "A molecule breaks one of a surface atom's bonds (the etchant: HF; the surface: α-cristobalite SiO₂(101) with 4.9 single silanols per nm²; the site: 1; the bond: to *O (a back bond); the atom's end groups: F; the atom's bonds to the solid: 3; the strain, in %: -4)", "what_changes": "the proton's relay", "about": "These values are gathered from the members' own records, and the series may have further members that aren't given here. A pair of members is compared in the methods that have both. The methods disagree on it if two put it in opposite orders, each by more than any stated margin, and it's otherwise too close to tell if one is within that margin. Signs are counted likewise. A percentage is null where the mean size is within the margin. Agreement between methods doesn't show that they're right.", "quantities": [{"quantity": "the barrier from the lowest earlier minimum on the surface to the saddle, in eV", "methods_and_checks": ["Plane-wave PAW DFT on slabs in VASP 6.6.1, with no zero-point terms. A learned potential proposed the structures, r²SCAN+rVV10 converged them, and any other method is a single point on those. Where 17 saddles from the same search were set against experiments, mostly for small molecules on silicon and metals, r²SCAN+rVV10's energy from the gas was off by 0.38 eV on average (70% of their mean size), and too low in 16. Against seven measured activation energies of eliminations from silanes, halodisilanes and germanes in the gas, r²SCAN+rVV10 with zero-point terms was off by 0.18 eV on average (8%), and missed our mark on the changes between like reactions (0.28 eV off, or about 100% of their mean size). On those molecules ωB97M-V (7%) and CCSD(T) (5%) met our marks. The highest step of one atom's removal didn't predict the measured activation energies of eight whole etches of Si and SiO₂, and missed our mark. Three of those, all by halogens or their atoms, had a stage for which no path to a stable product was found, and the other five were off by 0.8 eV on average (about 80%). These checks, and any counts of repeated searches, are from calculations in our DFT code, another code. The quickest 26 of 28 steps that were searched afresh in both codes had the same sort of outcome, though in one a search found only a part of the path. Their r²SCAN+rVV10 barriers and other energies differed by a mean 0.018 eV (under 2%), and by at most 0.05 eV but for two reaction energies (0.13 and 0.28 eV), whose searches probably found different products. The other 2 weren't compared. RPBE has no dispersion term, so can put a state that dispersion binds, as it does a large adsorbed molecule, far too high. The methods' agreement is therefore also counted without it. A value “on a cluster” is a hybrid's on the slab, corrected to the named method on a cluster that is cut from it, and so isn't independent of that hybrid's."], "members": [{"member": "H₂O", "r²SCAN+rVV10": 1.32, "CCSD(T) on a cluster": 1.58, "HSE06-D3(BJ)": 1.53, "rev-vdW-DF2": 1.38, "RPBE": 1.82, "ωB97M-V on a cluster": 1.47}, {"member": "none", "r²SCAN+rVV10": 1.62, "CCSD(T) on a cluster": 1.85, "HSE06-D3(BJ)": 1.73, "rev-vdW-DF2": 1.58, "RPBE": 1.73, "ωB97M-V on a cluster": 1.73}], "agreement": {"margin": 0.03, "all methods but CCSD(T) on a cluster and RPBE and ωB97M-V on a cluster": {"on_each_member's_sign": {"agree": 2, "disagree": 0}, "on_each_pair's_order": {"agree": 1, "disagree": 0}}, "all methods": {"on_each_member's_sign": {"agree": 2, "disagree": 0}, "on_each_pair's_order": {"agree": 0, "disagree": 1}}, "HSE06-D3(BJ) against r²SCAN+rVV10": {"on_each_member's_sign": {"agree": 2, "disagree": 0}, "on_each_pair's_order": {"agree": 1, "disagree": 0}, "mean_difference": 0.16, "mean_absolute_difference_as_percent_of_the_mean_size": 10.9, "mean_absolute_difference_in_changes_between_members_as_percent_of_their_mean_size": 33.3}, "rev-vdW-DF2 against r²SCAN+rVV10": {"on_each_member's_sign": {"agree": 2, "disagree": 0}, "on_each_pair's_order": {"agree": 1, "disagree": 0}, "mean_difference": 0.01, "mean_absolute_difference_as_percent_of_the_mean_size": 3.4, "mean_absolute_difference_in_changes_between_members_as_percent_of_their_mean_size": 33.3}, "CCSD(T) on a cluster against r²SCAN+rVV10": {"on_each_member's_sign": {"agree": 2, "disagree": 0}, "on_each_pair's_order": {"agree": 1, "disagree": 0}, "mean_difference": 0.245, "mean_absolute_difference_as_percent_of_the_mean_size": 16.7, "mean_absolute_difference_in_changes_between_members_as_percent_of_their_mean_size": 10.0}, "RPBE against r²SCAN+rVV10": {"on_each_member's_sign": {"agree": 2, "disagree": 0}, "on_each_pair's_order": {"agree": 0, "disagree": 1}, "mean_difference": 0.305, "mean_absolute_difference_as_percent_of_the_mean_size": 20.7, "mean_absolute_difference_in_changes_between_members_as_percent_of_their_mean_size": 130.0}, "ωB97M-V on a cluster against r²SCAN+rVV10": {"on_each_member's_sign": {"agree": 2, "disagree": 0}, "on_each_pair's_order": {"agree": 1, "disagree": 0}, "mean_difference": 0.13, "mean_absolute_difference_as_percent_of_the_mean_size": 8.8, "mean_absolute_difference_in_changes_between_members_as_percent_of_their_mean_size": 13.3}}}, {"quantity": "the largest rise on the whole way from the reactants to the products, any desorption included, in eV", "methods_and_checks": ["Plane-wave PAW DFT on slabs in VASP 6.6.1, with no zero-point terms. A learned potential proposed the structures, r²SCAN+rVV10 converged them, and any other method is a single point on those. Where 17 saddles from the same search were set against experiments, mostly for small molecules on silicon and metals, r²SCAN+rVV10's energy from the gas was off by 0.38 eV on average (70% of their mean size), and too low in 16. Against seven measured activation energies of eliminations from silanes, halodisilanes and germanes in the gas, r²SCAN+rVV10 with zero-point terms was off by 0.18 eV on average (8%), and missed our mark on the changes between like reactions (0.28 eV off, or about 100% of their mean size). On those molecules ωB97M-V (7%) and CCSD(T) (5%) met our marks. The highest step of one atom's removal didn't predict the measured activation energies of eight whole etches of Si and SiO₂, and missed our mark. Three of those, all by halogens or their atoms, had a stage for which no path to a stable product was found, and the other five were off by 0.8 eV on average (about 80%). These checks, and any counts of repeated searches, are from calculations in our DFT code, another code. The quickest 26 of 28 steps that were searched afresh in both codes had the same sort of outcome, though in one a search found only a part of the path. Their r²SCAN+rVV10 barriers and other energies differed by a mean 0.018 eV (under 2%), and by at most 0.05 eV but for two reaction energies (0.13 and 0.28 eV), whose searches probably found different products. The other 2 weren't compared. RPBE has no dispersion term, so can put a state that dispersion binds, as it does a large adsorbed molecule, far too high. The methods' agreement is therefore also counted without it. A value “on a cluster” is a hybrid's on the slab, corrected to the named method on a cluster that is cut from it, and so isn't independent of that hybrid's."], "members": [{"member": "H₂O", "note": "It includes the relay's own desorption. In r²SCAN+rVV10 its surface after the step lies 0.67 eV above the lowest product found, so a better way to the gas may need up to that much less.", "r²SCAN+rVV10": 1.46, "CCSD(T) on a cluster": 1.58, "HSE06-D3(BJ)": 1.53, "rev-vdW-DF2": 1.45, "RPBE": 1.82, "ωB97M-V on a cluster": 1.47}, {"member": "none", "r²SCAN+rVV10": 1.62, "CCSD(T) on a cluster": 1.85, "HSE06-D3(BJ)": 1.73, "rev-vdW-DF2": 1.58, "RPBE": 1.73, "ωB97M-V on a cluster": 1.73}], "agreement": {"margin": 0.03, "all methods but CCSD(T) on a cluster and RPBE and ωB97M-V on a cluster": {"on_each_member's_sign": {"agree": 2, "disagree": 0}, "on_each_pair's_order": {"agree": 1, "disagree": 0}}, "all methods": {"on_each_member's_sign": {"agree": 2, "disagree": 0}, "on_each_pair's_order": {"agree": 0, "disagree": 1}}, "HSE06-D3(BJ) against r²SCAN+rVV10": {"on_each_member's_sign": {"agree": 2, "disagree": 0}, "on_each_pair's_order": {"agree": 1, "disagree": 0}, "mean_difference": 0.09, "mean_absolute_difference_as_percent_of_the_mean_size": 5.8, "mean_absolute_difference_in_changes_between_members_as_percent_of_their_mean_size": 25.0}, "rev-vdW-DF2 against r²SCAN+rVV10": {"on_each_member's_sign": {"agree": 2, "disagree": 0}, "on_each_pair's_order": {"agree": 1, "disagree": 0}, "mean_difference": -0.025, "mean_absolute_difference_as_percent_of_the_mean_size": 1.6, "mean_absolute_difference_in_changes_between_members_as_percent_of_their_mean_size": 18.8}, "CCSD(T) on a cluster against r²SCAN+rVV10": {"on_each_member's_sign": {"agree": 2, "disagree": 0}, "on_each_pair's_order": {"agree": 1, "disagree": 0}, "mean_difference": 0.175, "mean_absolute_difference_as_percent_of_the_mean_size": 11.4, "mean_absolute_difference_in_changes_between_members_as_percent_of_their_mean_size": 68.7}, "RPBE against r²SCAN+rVV10": {"on_each_member's_sign": {"agree": 2, "disagree": 0}, "on_each_pair's_order": {"agree": 0, "disagree": 1}, "mean_difference": 0.235, "mean_absolute_difference_as_percent_of_the_mean_size": 15.3, "mean_absolute_difference_in_changes_between_members_as_percent_of_their_mean_size": 156.2}, "ωB97M-V on a cluster against r²SCAN+rVV10": {"on_each_member's_sign": {"agree": 2, "disagree": 0}, "on_each_pair's_order": {"agree": 1, "disagree": 0}, "mean_difference": 0.06, "mean_absolute_difference_as_percent_of_the_mean_size": 3.9, "mean_absolute_difference_in_changes_between_members_as_percent_of_their_mean_size": 62.5}}}, {"quantity": "the saddle's energy from the gas, in eV", "methods_and_checks": ["Plane-wave PAW DFT on slabs in VASP 6.6.1, with no zero-point terms. A learned potential proposed the structures, r²SCAN+rVV10 converged them, and any other method is a single point on those. Where 17 saddles from the same search were set against experiments, mostly for small molecules on silicon and metals, r²SCAN+rVV10's energy from the gas was off by 0.38 eV on average (70% of their mean size), and too low in 16. Against seven measured activation energies of eliminations from silanes, halodisilanes and germanes in the gas, r²SCAN+rVV10 with zero-point terms was off by 0.18 eV on average (8%), and missed our mark on the changes between like reactions (0.28 eV off, or about 100% of their mean size). On those molecules ωB97M-V (7%) and CCSD(T) (5%) met our marks. The highest step of one atom's removal didn't predict the measured activation energies of eight whole etches of Si and SiO₂, and missed our mark. Three of those, all by halogens or their atoms, had a stage for which no path to a stable product was found, and the other five were off by 0.8 eV on average (about 80%). These checks, and any counts of repeated searches, are from calculations in our DFT code, another code. The quickest 26 of 28 steps that were searched afresh in both codes had the same sort of outcome, though in one a search found only a part of the path. Their r²SCAN+rVV10 barriers and other energies differed by a mean 0.018 eV (under 2%), and by at most 0.05 eV but for two reaction energies (0.13 and 0.28 eV), whose searches probably found different products. The other 2 weren't compared. RPBE has no dispersion term, so can put a state that dispersion binds, as it does a large adsorbed molecule, far too high. The methods' agreement is therefore also counted without it. A value “on a cluster” is a hybrid's on the slab, corrected to the named method on a cluster that is cut from it, and so isn't independent of that hybrid's."], "members": [{"member": "H₂O", "r²SCAN+rVV10": 0.01, "CCSD(T) on a cluster": 0.48, "HSE06-D3(BJ)": 0.31, "rev-vdW-DF2": 0.16, "RPBE": 1.14, "ωB97M-V on a cluster": 0.32}, {"member": "none", "r²SCAN+rVV10": 0.91, "CCSD(T) on a cluster": 1.22, "HSE06-D3(BJ)": 1.09, "rev-vdW-DF2": 0.93, "RPBE": 1.36, "ωB97M-V on a cluster": 1.09}], "agreement": {"margin": 0.03, "all methods but CCSD(T) on a cluster and RPBE and ωB97M-V on a cluster": {"on_each_member's_sign": {"agree": 1, "disagree": 0, "too_close_to_tell": 1}, "on_each_pair's_order": {"agree": 1, "disagree": 0}}, "all methods": {"on_each_member's_sign": {"agree": 1, "disagree": 0, "too_close_to_tell": 1}, "on_each_pair's_order": {"agree": 1, "disagree": 0}}, "HSE06-D3(BJ) against r²SCAN+rVV10": {"on_each_member's_sign": {"agree": 1, "disagree": 0, "too_close_to_tell": 1}, "on_each_pair's_order": {"agree": 1, "disagree": 0}, "mean_difference": 0.24, "mean_absolute_difference_as_percent_of_the_mean_size": 52.2, "mean_absolute_difference_in_changes_between_members_as_percent_of_their_mean_size": 13.3}, "rev-vdW-DF2 against r²SCAN+rVV10": {"on_each_member's_sign": {"agree": 1, "disagree": 0, "too_close_to_tell": 1}, "on_each_pair's_order": {"agree": 1, "disagree": 0}, "mean_difference": 0.085, "mean_absolute_difference_as_percent_of_the_mean_size": 18.5, "mean_absolute_difference_in_changes_between_members_as_percent_of_their_mean_size": 14.4}, "CCSD(T) on a cluster against r²SCAN+rVV10": {"on_each_member's_sign": {"agree": 1, "disagree": 0, "too_close_to_tell": 1}, "on_each_pair's_order": {"agree": 1, "disagree": 0}, "mean_difference": 0.39, "mean_absolute_difference_as_percent_of_the_mean_size": 84.8, "mean_absolute_difference_in_changes_between_members_as_percent_of_their_mean_size": 17.8}, "RPBE against r²SCAN+rVV10": {"on_each_member's_sign": {"agree": 1, "disagree": 0, "too_close_to_tell": 1}, "on_each_pair's_order": {"agree": 1, "disagree": 0}, "mean_difference": 0.79, "mean_absolute_difference_as_percent_of_the_mean_size": 171.7, "mean_absolute_difference_in_changes_between_members_as_percent_of_their_mean_size": 75.6}, "ωB97M-V on a cluster against r²SCAN+rVV10": {"on_each_member's_sign": {"agree": 1, "disagree": 0, "too_close_to_tell": 1}, "on_each_pair's_order": {"agree": 1, "disagree": 0}, "mean_difference": 0.245, "mean_absolute_difference_as_percent_of_the_mean_size": 53.3, "mean_absolute_difference_in_changes_between_members_as_percent_of_their_mean_size": 14.4}}}, {"quantity": "the adsorption energy, in eV", "methods_and_checks": ["Plane-wave PAW DFT on slabs in VASP 6.6.1, with no zero-point terms. A learned potential proposed the structures, r²SCAN+rVV10 converged them, and any other method is a single point on those. Where 17 saddles from the same search were set against experiments, mostly for small molecules on silicon and metals, r²SCAN+rVV10's energy from the gas was off by 0.38 eV on average (70% of their mean size), and too low in 16. Against seven measured activation energies of eliminations from silanes, halodisilanes and germanes in the gas, r²SCAN+rVV10 with zero-point terms was off by 0.18 eV on average (8%), and missed our mark on the changes between like reactions (0.28 eV off, or about 100% of their mean size). On those molecules ωB97M-V (7%) and CCSD(T) (5%) met our marks. The highest step of one atom's removal didn't predict the measured activation energies of eight whole etches of Si and SiO₂, and missed our mark. Three of those, all by halogens or their atoms, had a stage for which no path to a stable product was found, and the other five were off by 0.8 eV on average (about 80%). These checks, and any counts of repeated searches, are from calculations in our DFT code, another code. The quickest 26 of 28 steps that were searched afresh in both codes had the same sort of outcome, though in one a search found only a part of the path. Their r²SCAN+rVV10 barriers and other energies differed by a mean 0.018 eV (under 2%), and by at most 0.05 eV but for two reaction energies (0.13 and 0.28 eV), whose searches probably found different products. The other 2 weren't compared. RPBE has no dispersion term, so can put a state that dispersion binds, as it does a large adsorbed molecule, far too high. The methods' agreement is therefore also counted without it. A value “on a cluster” is a hybrid's on the slab, corrected to the named method on a cluster that is cut from it, and so isn't independent of that hybrid's."], "members": [{"member": "H₂O", "r²SCAN+rVV10": -1.31, "CCSD(T) on a cluster": -1.1, "HSE06-D3(BJ)": -1.22, "rev-vdW-DF2": -1.21, "RPBE": -0.67, "ωB97M-V on a cluster": -1.15}, {"member": "none", "r²SCAN+rVV10": -0.71, "CCSD(T) on a cluster": -0.64, "HSE06-D3(BJ)": -0.64, "rev-vdW-DF2": -0.65, "RPBE": -0.38, "ωB97M-V on a cluster": -0.65}], "agreement": {"margin": 0.03, "all methods but CCSD(T) on a cluster and RPBE and ωB97M-V on a cluster": {"on_each_member's_sign": {"agree": 2, "disagree": 0}, "on_each_pair's_order": {"agree": 1, "disagree": 0}}, "all methods": {"on_each_member's_sign": {"agree": 2, "disagree": 0}, "on_each_pair's_order": {"agree": 1, "disagree": 0}}, "HSE06-D3(BJ) against r²SCAN+rVV10": {"on_each_member's_sign": {"agree": 2, "disagree": 0}, "on_each_pair's_order": {"agree": 1, "disagree": 0}, "mean_difference": 0.08, "mean_absolute_difference_as_percent_of_the_mean_size": 7.9, "mean_absolute_difference_in_changes_between_members_as_percent_of_their_mean_size": 3.3}, "rev-vdW-DF2 against r²SCAN+rVV10": {"on_each_member's_sign": {"agree": 2, "disagree": 0}, "on_each_pair's_order": {"agree": 1, "disagree": 0}, "mean_difference": 0.08, "mean_absolute_difference_as_percent_of_the_mean_size": 7.9, "mean_absolute_difference_in_changes_between_members_as_percent_of_their_mean_size": 6.7}, "CCSD(T) on a cluster against r²SCAN+rVV10": {"on_each_member's_sign": {"agree": 2, "disagree": 0}, "on_each_pair's_order": {"agree": 1, "disagree": 0}, "mean_difference": 0.14, "mean_absolute_difference_as_percent_of_the_mean_size": 13.9, "mean_absolute_difference_in_changes_between_members_as_percent_of_their_mean_size": 23.3}, "RPBE against r²SCAN+rVV10": {"on_each_member's_sign": {"agree": 2, "disagree": 0}, "on_each_pair's_order": {"agree": 1, "disagree": 0}, "mean_difference": 0.485, "mean_absolute_difference_as_percent_of_the_mean_size": 48.0, "mean_absolute_difference_in_changes_between_members_as_percent_of_their_mean_size": 51.7}, "ωB97M-V on a cluster against r²SCAN+rVV10": {"on_each_member's_sign": {"agree": 2, "disagree": 0}, "on_each_pair's_order": {"agree": 1, "disagree": 0}, "mean_difference": 0.11, "mean_absolute_difference_as_percent_of_the_mean_size": 10.9, "mean_absolute_difference_in_changes_between_members_as_percent_of_their_mean_size": 16.7}}}, {"quantity": "the reaction energy, in eV", "methods_and_checks": ["Plane-wave PAW DFT on slabs in VASP 6.6.1, with no zero-point terms. A learned potential proposed the structures, r²SCAN+rVV10 converged them, and any other method is a single point on those. Where 17 saddles from the same search were set against experiments, mostly for small molecules on silicon and metals, r²SCAN+rVV10's energy from the gas was off by 0.38 eV on average (70% of their mean size), and too low in 16. Against seven measured activation energies of eliminations from silanes, halodisilanes and germanes in the gas, r²SCAN+rVV10 with zero-point terms was off by 0.18 eV on average (8%), and missed our mark on the changes between like reactions (0.28 eV off, or about 100% of their mean size). On those molecules ωB97M-V (7%) and CCSD(T) (5%) met our marks. The highest step of one atom's removal didn't predict the measured activation energies of eight whole etches of Si and SiO₂, and missed our mark. Three of those, all by halogens or their atoms, had a stage for which no path to a stable product was found, and the other five were off by 0.8 eV on average (about 80%). These checks, and any counts of repeated searches, are from calculations in our DFT code, another code. The quickest 26 of 28 steps that were searched afresh in both codes had the same sort of outcome, though in one a search found only a part of the path. Their r²SCAN+rVV10 barriers and other energies differed by a mean 0.018 eV (under 2%), and by at most 0.05 eV but for two reaction energies (0.13 and 0.28 eV), whose searches probably found different products. The other 2 weren't compared. RPBE has no dispersion term, so can put a state that dispersion binds, as it does a large adsorbed molecule, far too high. The methods' agreement is therefore also counted without it. A value “on a cluster” is a hybrid's on the slab, corrected to the named method on a cluster that is cut from it, and so isn't independent of that hybrid's. A relay comes back unchanged, so it can't change this energy. Any differences here only show which forms of the surface and the product each case's search found."], "members": [{"member": "H₂O", "note": "It's to the lowest product found, which is at another bond or site than the path. The path's own is +0.15 eV in r²SCAN+rVV10.", "r²SCAN+rVV10": -0.52, "HSE06-D3(BJ)": -0.37, "rev-vdW-DF2": -0.42, "RPBE": -0.11}, {"member": "none", "note": "It's to the lowest product found, which is at another bond or site than the path. The path's own is +0.15 eV in r²SCAN+rVV10.", "r²SCAN+rVV10": -0.52, "HSE06-D3(BJ)": -0.36, "rev-vdW-DF2": -0.42, "RPBE": -0.11}], "agreement": {"margin": 0.03, "all methods but RPBE": {"on_each_member's_sign": {"agree": 2, "disagree": 0}, "on_each_pair's_order": {"agree": 0, "disagree": 0, "too_close_to_tell": 1}}, "all methods": {"on_each_member's_sign": {"agree": 2, "disagree": 0}, "on_each_pair's_order": {"agree": 0, "disagree": 0, "too_close_to_tell": 1}}, "HSE06-D3(BJ) against r²SCAN+rVV10": {"on_each_member's_sign": {"agree": 2, "disagree": 0}, "on_each_pair's_order": {"agree": 0, "disagree": 0, "too_close_to_tell": 1}, "mean_difference": 0.155, "mean_absolute_difference_as_percent_of_the_mean_size": 29.8, "mean_absolute_difference_in_changes_between_members_as_percent_of_their_mean_size": null}, "rev-vdW-DF2 against r²SCAN+rVV10": {"on_each_member's_sign": {"agree": 2, "disagree": 0}, "on_each_pair's_order": {"agree": 0, "disagree": 0, "too_close_to_tell": 1}, "mean_difference": 0.1, "mean_absolute_difference_as_percent_of_the_mean_size": 19.2, "mean_absolute_difference_in_changes_between_members_as_percent_of_their_mean_size": null}, "RPBE against r²SCAN+rVV10": {"on_each_member's_sign": {"agree": 2, "disagree": 0}, "on_each_pair's_order": {"agree": 0, "disagree": 0, "too_close_to_tell": 1}, "mean_difference": 0.41, "mean_absolute_difference_as_percent_of_the_mean_size": 78.8, "mean_absolute_difference_in_changes_between_members_as_percent_of_their_mean_size": null}}}]}